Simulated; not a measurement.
{"formula": "Mg2CrWO6", "space_group": "P2_1/c", "property": "effective masses", "method": {"name": "r²SCAN+U without spin–orbit coupling or phonons, as the bare bands' conductivity masses, averaged over each edge's carriers at 300 K", "program": "The DFT code and BoltzTraP2 26.3.1", "known_error": "We have no test on magnets, whose masses depend strongly on the functional and the U."}, "notes": ["A carrier's mass is the harmonic mean over directions.", "The distance to the next band is the least at one k-point, among the states within 0.1 eV of the edge.", "A density-of-states mass is that of one band with both spins which would hold as many carriers.", "Spin–orbit coupling on its heavy atoms can change the masses markedly.", "The moments are held in their order, which a real crystal may have lost at 300 K. Another order, even of nearly the same energy, can halve or double a heavy mass.", "These masses can depend strongly on the U, and with the same U two codes differed by a quarter in one of our tests. Real carriers in such a crystal may hop as small polarons, which are left out.", "Coordinates of k are in the reciprocal axes of the conventional cell.", "The remaining notes are on the crystal's structure and ground state.", "The gap in r²SCAN+U may be too narrow, but a U on Mo or W can also open a gap in a crystal that is really a metal.", "The magnetic orders were compared without spin–orbit coupling, which is strong on W, and can change which is lowest.", "r²SCAN+U can choose the wrong magnetic order, or give one to a crystal that really has none."], "caution": "The crystal's structure or ground state is in some doubt; see the notes after the results.", "values": {"electron_mass_mₑ": 1.1, "electron_masses_by_direction_mₑ": {"at 11° from c": 0.77, "along b": 1.1, "at 11° from the normal to the bc plane": 2.1}, "electron_density_of_states_mass_mₑ": 0.7, "effective_density_of_conduction_states_at_300_K_per_cm3": 1.5e+19, "conduction_bottom_at": "Γ", "distance_to_the_next_conduction_band_of_its_spin_eV": 0.45, "distance_to_the_conduction_bottom_of_the_other_spin_eV": 0.59, "hole_mass_mₑ": 2.3, "hole_masses_by_direction_mₑ": {"along a": 1.8, "along b": 1.9, "normal to the ab plane": 3.9}, "hole_density_of_states_mass_mₑ": 1.5, "effective_density_of_valence_states_at_300_K_per_cm3": 4.5e+19, "valence_top_at": "zone-boundary point k = (0.5, 0, 0)", "distance_to_the_next_valence_band_of_its_spin_eV": 0.1, "distance_to_the_valence_top_of_the_other_spin_eV": 2.41}, "structure": {"cell": {"a": 5.105, "b": 5.282, "c": 9.049, "beta": 124.13}, "sites": [["Mg", "4e", 0.2484, 0.0482, 0.7476], ["Cr", "2a", 0, 0, 0], ["W", "2d", 0.5, 0, 0.5], ["O", "4e", 0.126, 0.0765, 0.251], ["O", "4e", 0.2436, 0.6781, 0.0609], ["O", "4e", 0.3937, 0.1824, 0.0718]], "relaxed_in": "r²SCAN+U (U = 1 eV on Cr and 3 eV on W)", "starting_structure": "a calculated one from the Alexandria database"}, "ground_state": {"method": "r²SCAN+U", "program": "dft", "energy_above_hull_meV_per_atom": 104, "magnetic_order": "ferromagnetic"}, "notes_on_the_results": {"notes": ["The remaining notes are on the crystal's structure and ground state.", "Another structure of this formula, one from the Materials Project in space group P1, lies 22 meV per atom below the crystal.", "The lowest calculated mixture of competing phases rests on the fitted energy of W, with which that metal's compounds are usually off by 0.1 eV for each of its atoms, and seldom by over 0.3. Alloys and other metal-rich compounds of W are left out in r²SCAN+U, and one of them might lower the mixture.", "The gap depends on the magnetic order: on the k-points of the final runs in r²SCAN+U, an order with opposed spins at +6.1 meV per Cr or W atom has a gap about 0.3 eV wider than the given order's."]}, "run_times": {"this_property": ["r²SCAN+U single point with band energies, 5 runs (20 atoms, 200 k-points, spin-polarised): from 28 s (bands at 78 k-points) to 40 s (bands at 320 k-points) on 16 vCPUs (AMD EPYC), summing to 2.9 min.", "BoltzTraP2, band interpolation and Boltzmann transport (20 atoms, 4 bands, 595 irreducible k-points): 6 s on 4 vCPUs (AMD EPYC).", "Together these used 47 vCPU-minutes."]}}